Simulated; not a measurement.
{"formula": "Y6GaBi2", "space_group": "P-62m", "property": "plasma frequency and Fermi velocity", "method": {"name": "r²SCAN+rVV10", "program": "The DFT code and BoltzTraP2 26.3.1", "known_error": "In our tests on 28 metals, its plasma frequencies missed the measured ones by 13% in the median and were mostly too high, most of all in the magnets Fe and FeSn, at 1.7 and 2.6 times the measured."}, "notes": ["BoltzTraP2 interpolated the bands from 176 irreducible k-points. The sums over the Fermi surface are at 300 K, without spin–orbit coupling. The plasma frequency is Drude's, unscreened. All electrons are taken to have one mean free path λ, which isn't calculated. Correlations that make electrons heavier are left out.", "These are the figures of the magnetic order that is given, and can change much with that order.", "The remaining notes are on the crystal's structure and ground state.", "r²SCAN+rVV10 can give a metal moments that are too large, or that the real one lacks, and can choose the wrong order."], "structure": {"cell": {"a": 8.23, "c": 4.382}, "sites": [["Y", "3f", 0.4039, 0, 0], ["Y", "3g", 0.7596, 0, 0.5], ["Ga", "1a", 0, 0, 0], ["Bi", "2d", "1/3", "2/3", 0.5]], "relaxed_in": "r²SCAN+rVV10", "starting_structure": "a calculated one, made by putting other elements into a structure from the Materials Project or the Crystallography Open Database and relaxing it with the learned potential PET-OMat"}, "values": {"plasma_frequency_eV": 1.52, "rms_fermi_velocity_1e5_m_per_s": 1.78, "resistivity_times_mean_free_path_1e-16_ohm_m2": 47.0, "lowest_plasma_frequency_eV": 1.1, "highest_plasma_frequency_eV": 2.13, "resistivity_times_mean_free_path_along_best_axis_1e-16_ohm_m2": 28.0, "resistivity_times_mean_free_path_along_worst_axis_1e-16_ohm_m2": 71.1, "spin_polarisation_of_current_percent": 8}, "ground_state": {"method": "r²SCAN+rVV10", "program": "dft", "energy_above_hull_meV_per_atom": 0, "magnetic_order": "ferromagnetic"}, "notes_on_the_results": {"notes": ["The plasma frequency is 1.10 eV in the ab plane and 2.13 along c, with a root mean square of 1.52.", "The resistivity times λ is 71.1 × 10⁻¹⁶ Ω m² in the ab plane and 28.0 along c, with a harmonic mean of 47.0.", "The mean plasma frequency is 1.12 eV for the majority spin and 1.03 eV for the minority spin, which add in squares. In these sums the two spins have 0.11 and 0.69 states per eV and atom, with root-mean-square velocities of 3.49 and 1.30 × 10⁵ m/s. With one relaxation time, the current's spin polarisation is 8%, in favour of the majority spin."]}, "run_times": {"this_property": ["r²SCAN+rVV10 single point with band energies, 5 runs (9 atoms, 396 k-points, spin-polarised): from 20 s (bands at 42 k-points) to 74 s (bands at 320 k-points) on 16 vCPUs (AMD EPYC), summing to 3.4 min.", "BoltzTraP2, band interpolation and Boltzmann transport, 3 runs (9 atoms, 11 bands): from 3 s (80 irreducible k-points) to 4 s (176 irreducible k-points) on 4 vCPUs (AMD EPYC), summing to 11 s.", "Together these used 55 vCPU-minutes."]}}